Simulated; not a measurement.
{"material": "amorphous Ge₁₈Se₅₀Te₃₂", "nominal_atomic_percent": {"Ge": 18.0, "Se": 50.0, "Te": 32.0}, "how_its_cells_were_made": "A learned potential (a NEP) cooled 6 melts of about 100 atoms (starting temperature 1200 K) at 0.7 K/ps, under 0.3 GPa, and another, PET-MAD, annealed them. VASP, in r²SCAN+rVV10 without spin, then relaxed each glass's atoms and volume at 0 K. The melts were cooled under a load, which was chosen to bring six trial glasses near their measured densities. So fast a quench leaves more disorder than a real glass has, and the composition may really crystallise or unmix.", "cell": "Number 5 of 5. One cell's values scatter about the glass's.", "atoms_in_the_cell": {"Ge": 18, "Se": 50, "Te": 32}, "structure": {"method": "A learned potential's quench, last relaxed in r²SCAN+rVV10 by our DFT code.", "cubic_cell_side_angstrom": 14.836, "positions_angstrom": {"Ge": [[8.55, 0.09, 8.14], [10.64, 10.45, 9.22], [4.74, 7.95, 2.94], [9.5, 5.21, 2.66], [10.36, 12.3, 6.22], [11.97, 4.45, 14.76], [5.04, 1.28, 1.23], [0.59, 14.61, 11.11], [14.03, 4.73, 2.72], [3.34, 6.4, 9.8], [2.64, 9.63, 8.32], [1.14, 1.21, 8.37], [3.54, 9.98, 5.43], [10.34, 3.4, 12.06], [4.84, 0.1, 8.09], [8.26, 1.15, 11.57], [4.74, 12.14, 9.63], [6.8, 5.34, 4.22]], "Se": [[1.49, 7.67, 8.94], [10.44, 11.1, 11.52], [6.55, 11.0, 10.48], [9.79, 10.06, 5.65], [0.07, 10.45, 14.22], [13.49, 6.07, 0.78], [10.2, 5.36, 13.46], [12.25, 8.79, 8.85], [6.1, 0.99, 12.53], [4.38, 14.41, 10.34], [2.71, 11.02, 10.24], [5.0, 3.94, 5.02], [2.12, 11.95, 3.19], [2.16, 5.5, 11.73], [6.31, 0.84, 3.23], [6.69, 1.54, 7.69], [12.59, 3.5, 11.32], [10.17, 7.45, 2.19], [4.97, 8.04, 10.4], [3.49, 5.22, 6.23], [7.23, 5.07, 1.87], [2.66, 8.38, 3.94], [12.52, 5.25, 4.51], [8.18, 13.09, 6.67], [10.81, 3.43, 1.76], [6.45, 7.66, 4.57], [8.56, 3.28, 10.5], [0.6, 13.79, 8.87], [4.45, 13.97, 0.42], [8.49, 14.0, 10.32], [2.0, 13.23, 12.52], [9.96, 1.34, 13.22], [1.57, 10.73, 6.52], [9.01, 4.78, 4.96], [3.72, 4.44, 8.49], [7.93, 12.72, 13.9], [5.48, 10.18, 2.01], [1.38, 5.19, 3.35], [4.69, 9.06, 7.3], [4.9, 12.68, 7.3], [3.19, 2.69, 1.58], [1.28, 2.04, 10.61], [11.28, 9.26, 12.73], [4.44, 6.41, 1.18], [8.29, 7.35, 7.84], [11.72, 12.29, 8.15], [6.99, 7.0, 13.39], [13.11, 2.72, 13.58], [3.15, 1.37, 7.02], [8.73, 11.47, 2.76]], "Te": [[7.36, 9.5, 13.95], [8.53, 0.96, 2.04], [3.36, 10.35, 0.5], [1.88, 14.13, 0.07], [14.52, 2.65, 6.72], [11.6, 4.88, 8.67], [11.45, 13.69, 4.29], [8.31, 9.8, 7.81], [14.34, 4.92, 8.21], [6.6, 2.74, 14.32], [5.07, 10.65, 12.98], [12.98, 14.28, 11.91], [7.3, 7.1, 10.79], [10.24, 1.27, 5.04], [5.36, 11.53, 4.28], [4.52, 4.39, 13.14], [2.55, 14.04, 4.58], [14.14, 9.49, 1.69], [13.43, 13.5, 14.49], [11.39, 10.58, 2.24], [9.35, 13.15, 0.99], [12.43, 0.61, 1.41], [12.05, 7.7, 3.94], [2.68, 2.47, 13.93], [10.76, 1.37, 7.73], [2.05, 7.72, 13.01], [14.48, 2.12, 2.49], [14.7, 14.41, 4.96], [1.87, 6.39, 0.83], [11.57, 6.98, 10.54], [13.9, 8.7, 12.61], [14.31, 11.97, 3.23]]}}, "density": {"method": "The volume that VASP's r²SCAN+rVV10 gave after the learned potential's quench.", "known_error": "It was about 4% under the measured density in 32 chalcogenide glasses and films.", "g_per_cm3": 4.75}, "thermal_conductivity": {"method": "Calculated by the harmonic theory of Allen and Feldman, in r²SCAN+rVV10 without spin, by our plane-wave PAW DFT code. That relaxed the cell's atoms again at its volume, to 0.003 eV/Å, and found its force constants by perturbation theory, at 300 eV and Γ. They were interpolated to 4×4×4 wavevectors. The long-ranged forces of the Born charges are left out in this cell, where the filled and empty levels at that k-point, which may be a defect's, lie within 0.5 eV, and the levels there are smeared by 0.05 eV. A mode's diffusivity sums its couplings to the others by the heat flux, and we gave that sum's delta function a Gaussian's standard deviation of 0.33 meV, which is four spacings of the lower half of the modes. The modes have Bose–Einstein statistics, and the structure is frozen at every temperature. Anharmonicity, the long free paths of sound waves, any electrons' heat and a film's interfaces are left out.", "known_error": "It usually reads low, and it failed its check on changes. For about 35 chalcogenide glasses and films at room temperature, it gave a median of about 0.75 of the measured value, and 0.6 to 1.15 for eight in ten. Most bulk selenides read about 0.7, as did Ge₂Sb₂Te₅, the best-measured film, while one laboratory's films and two Te-rich glasses mostly read high. It followed the changes among bulk Ge–Ga–Se glasses, but among like tellurides it did worse than assuming none. Other temperatures are unchecked, and many such glasses soften or crystallise below 600 K.", "at_300_k_w_per_m_k": 0.123, "along_x_y_and_z_at_300_k_w_per_m_k": [0.115, 0.12, 0.133], "by_temperature_w_per_m_k": {"100 K": 0.115, "150 K": 0.119, "200 K": 0.121, "250 K": 0.122, "300 K": 0.123, "400 K": 0.123, "500 K": 0.123, "600 K": 0.123}}, "notes_on_the_results": {"remarks": ["One melt gave no relaxation. The relaxation stalled."]}, "run_times": ["r²SCAN+rVV10 relaxation, perturbation theory and Allen–Feldman sums in our DFT code (100 atoms): 2,545 s on 16 vCPUs (AMD EPYC)."]}